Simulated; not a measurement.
{"formula": "Y2CoIn8", "space_group": "P4/mmm", "property": "phonon spectrum", "method": {"name": "harmonic phonons by finite displacements in r²SCAN", "program": "The DFT code for the forces and phonopy 4.13 for the interpolation, with our own scripts for the force constants and sums", "known_error": "In our tests on crystals that r²SCAN makes magnetic metals, the highest optical frequency at Γ, without any longitudinal shift, was typically 4% from the measured one and at worst 19% (12 crystals), but it gave a stable ferromagnet (hcp Co) a large imaginary mode in two programs."}, "notes": ["The force constants are from frozen waves at 10 distinct wavevectors, on a superlattice that is at least 12 Å across.", "The k-mesh stands for a supercell 44 Å across, and not the 48 or more that we aim at in a metal, to keep within our limits on one calculation's memory and time.", "Its magnetic state has less symmetry than its space group, as has any distortion that comes with it, which can split modes, and where it makes two kinds of one named point, the softer is listed.", "The electrons are smeared by 0.15 eV, which weakens any anomaly that comes from the Fermi surface.", "The sums over the modes are given whether or not the crystal survives to each temperature, and leave out anharmonicity, thermal expansion, the electrons' part and the spins' part.", "The k-points can move a metal's low modes far: in our tests a denser mesh raised one by half in one metal, and made a large imaginary one real in another.", "The spectrum is that of this magnetic state, and weak moments that the real metal lacks could hide an instability.", "An instability that the Fermi surface causes between the calculated wavevectors could be missed, as could a weak one to a uniform strain.", "The Debye temperature is that of a Debye spectrum with the same mean frequency, and can lie far from the usual one, which rests on the sound waves.", "The dispersion's lines are in the reciprocal axes of the conventional cell, and run from Γ up to the wave that doubles the primitive cell. A point with * is interpolated, which is least sure for the lowest branches, and can make a real mode imaginary. The moments make some equivalent directions unlike. Each line is only one of those, and its indices don't say which."], "caution": "The crystal's structure or ground state is in some doubt; see the notes after the results.", "structure": {"cell": {"a": 4.566, "c": 12.095}, "sites": [["Y", "2g", 0, 0, 0.3067], ["Co", "1a", 0, 0, 0], ["In", "2e", 0, 0.5, 0.5], ["In", "2h", 0.5, 0.5, 0.3061], ["In", "4i", 0, 0.5, 0.1184]], "relaxed_in": "r²SCAN", "starting_structure": "a calculated one from the Materials Project"}, "values": {"has_imaginary_modes": false, "highest_frequency_cm-1": 200, "optical_frequencies_at_gamma_cm-1": [50, 50, 58, 58, 85, 86, 86, 89, 92, 92, 92, 95, 100, 102, 102, 118, 118, 120, 122, 122, 156, 157, 169, 169, 170, 170, 172, 175, 194, 194], "frequencies_at_zone_boundary_cm-1": {"Z": [28, 28, 29, 29, 50, 56, 68, 68, 84, 84, 88, 92, 92, 92, 98, 98, 105, 105, 113, 113, 125, 126, 139, 143, 156, 164, 164, 173, 174, 176, 179, 194, 194], "A": [42, 50, 50, 53, 78, 78, 80, 81, 81, 83, 83, 86, 86, 91, 91, 98, 104, 105, 107, 110, 120, 126, 142, 143, 160, 165, 165, 172, 173, 173, 189, 200, 200], "M": [43, 44, 53, 57, 72, 78, 78, 78, 84, 84, 84, 85, 86, 88, 95, 96, 99, 104, 109, 117, 127, 138, 140, 140, 146, 168, 168, 174, 174, 177, 186, 198, 198], "R": [58, 67, 68, 71, 76, 78, 79, 83, 84, 86, 86, 88, 93, 103, 105, 109, 110, 112, 113, 116, 118, 122, 140, 143, 145, 153, 156, 159, 161, 169, 173, 189, 199], "X": [63, 63, 65, 74, 75, 76, 77, 80, 84, 87, 92, 92, 95, 97, 105, 109, 110, 111, 112, 114, 122, 123, 131, 152, 152, 153, 154, 156, 160, 168, 173, 189, 198]}, "dispersion_cm-1": {"(ζ, 0, 0)": {"ζ = 0": [0, 0, 0, 50, 50, 58, 58, 85, 86, 86, 89, 92, 92, 92, 95, 100, 102, 102, 118, 118, 120, 122, 122, 156, 157, 169, 169, 170, 170, 172, 175, 194, 194], "ζ = 1/4*": [37, 44, 57, 61, 63, 66, 67, 83, 84, 87, 93, 97, 97, 98, 99, 102, 104, 105, 112, 114, 118, 120, 140, 146, 152, 161, 162, 163, 166, 171, 174, 192, 197], "ζ = 1/2": [63, 63, 65, 74, 75, 76, 77, 80, 84, 87, 92, 92, 95, 97, 105, 109, 110, 111, 112, 114, 119, 123, 131, 152, 152, 152, 153, 156, 160, 168, 173, 189, 199]}, "(ζ, ζ, 0)": {"ζ = 0": [0, 0, 0, 50, 50, 58, 58, 85, 86, 86, 89, 92, 92, 92, 95, 100, 102, 102, 118, 118, 120, 122, 122, 156, 157, 169, 169, 170, 170, 172, 175, 194, 194], "ζ = 1/4": [49, 52, 55, 62, 65, 67, 84, 85, 85, 87, 88, 90, 96, 97, 99, 105, 106, 109, 113, 113, 121, 123, 142, 143, 143, 153, 158, 170, 171, 173, 178, 191, 199], "ζ = 1/2": [43, 44, 53, 57, 72, 78, 78, 78, 84, 84, 84, 85, 86, 88, 95, 96, 99, 104, 109, 117, 127, 138, 140, 140, 146, 168, 168, 174, 174, 177, 186, 198, 198]}, "(0, 0, ζ)": {"ζ = 0": [0, 0, 0, 50, 50, 58, 58, 85, 86, 86, 89, 92, 92, 92, 95, 100, 102, 102, 118, 118, 120, 122, 122, 156, 157, 169, 169, 170, 170, 172, 175, 194, 194], "ζ = 1/4*": [14, 14, 27, 42, 42, 64, 64, 75, 85, 85, 87, 92, 92, 93, 96, 99, 104, 104, 115, 115, 124, 124, 128, 152, 156, 166, 166, 173, 173, 174, 177, 194, 194], "ζ = 1/2": [28, 28, 29, 29, 50, 56, 68, 68, 84, 84, 88, 92, 92, 92, 98, 98, 105, 105, 113, 113, 125, 126, 139, 143, 156, 164, 164, 173, 174, 176, 179, 194, 194]}}, "density_of_states": {"bin_width_cm-1": 10, "percent_of_modes": [0, 0, 0, 1, 2, 6, 6, 5, 13, 11, 10, 8, 4, 2, 5, 6, 7, 6, 1, 6]}, "mean_frequency_cm-1": 114, "mean_frequency_by_element_cm-1": {"Y": 136, "Co": 165, "In": 102}, "debye_temperature_of_the_mean_frequency_K": 219, "widest_gap_cm-1": 0, "zero_point_energy_meV_per_atom": 21.2, "vibrational_free_energy_meV_per_atom": {"50 K": 20, "100 K": 14, "200 K": -12, "298 K": -51, "600 K": -212, "1000 K": -486}, "vibrational_entropy_J_per_K_mol_atoms": {"50 K": 6.2, "100 K": 17.3, "200 K": 32.5, "298 K": 42.1, "600 K": 59.2, "1000 K": 71.9}, "isochoric_heat_capacity_J_per_K_mol_atoms": {"50 K": 11.7, "100 K": 19.8, "200 K": 23.4, "298 K": 24.2, "600 K": 24.8, "1000 K": 24.9}, "isochoric_specific_heat_at_298_K_J_per_g_K": 0.231, "mean_on_site_force_constant_N_per_m": {"Y": 104, "Co": 101, "In": 80}, "rms_displacement_along_one_axis_at_298_K_Å": {"Y": 0.084, "Co": 0.087, "In": 0.097}, "rms_displacement_along_one_axis_at_0_K_Å": {"Y": 0.04, "Co": 0.044, "In": 0.041}, "rms_displacement_by_axis_at_298_K_Å": {"Y": {"c": 0.087, "perpendicular to c": 0.083}, "Co": {"c": 0.096, "perpendicular to c": 0.082}, "In": {"c": 0.096, "perpendicular to c": 0.098}}}, "ground_state": {"method": "r²SCAN", "program": "dft", "energy_above_hull_meV_per_atom": 0, "magnetic_order": "antiferromagnetic", "kind_of_order_is_decided_in_this_method": false}, "notes_on_the_results": {"notes": ["The zone's boundary is listed only where a wave doubles the cell. The softest mode there has 80% of its kinetic energy on In and 11% on Y, and moves the atoms mostly perpendicular to c.", "The spectrum has no gap wider than 6 cm⁻¹.", "The forces are those of its calculated antiferromagnetic order at 0 K.", "The remaining notes are on the crystal's structure and ground state.", "The magnetic order is undecided, since the lowest states are too close to rank with confidence. Only some starts reach its moments, and DFT often gives such a metal moments that the real one lacks, so this one's may not be real."]}, "run_times": {"this_property": ["r²SCAN single point, 56 runs (spin-polarised): from 35 s (22 atoms, 128 k-points) to 7.5 min (44 atoms, 64 k-points) on 16 vCPUs, summing to 3.1 h.", "r²SCAN single point, 19 runs (88 atoms, 32 k-points, spin-polarised): 4.2 to 14 min each on 32 vCPUs (AMD EPYC), summing to 2.5 h.", "phonopy, phonon spectrum and thermal properties from given force constants (11 atoms): 2 s on 4 vCPUs (AMD EPYC).", "phonopy, phonon density of states from given force constants (11 atoms): 2 s on 4 vCPUs (AMD EPYC).", "phonopy, phonon dispersion from given force constants (11 atoms): 2 s on 4 vCPUs (AMD EPYC).", "Together these used 128 vCPU-hours."]}}